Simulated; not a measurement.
{"formula": "Nd2Pd2O7", "space_group": "Fd-3m", "property": "band gap", "method": {"name": "HSE06, without phonons or spin–orbit coupling", "program": "our DFT code", "known_error": "We have no test on such crystals, and in our tests on nine compounds of Pd, Pt or Ir without moments, none an oxide, fluoride or chloride, HSE06 missed the measured gap by 0.3 eV on average, either way."}, "notes": ["Real 4f levels can lie within the gap, and absorb light below it.", "The remaining notes are on the crystal's structure and ground state.", "Nd is calculated as trivalent, with its 4f electrons held in the core, so their moment and levels are left out. Its PAW file is pslibrary's, regenerated with an added f projector that was set by agreement with VASP."], "values": {"band_gap_eV": 2.21, "gap_type": "indirect", "valence_top_at": "X", "conduction_bottom_at": "Γ", "least_direct_gap_eV": 2.68, "least_direct_gap_at": "Γ"}, "structure": {"origin_choice": 2, "cell": {"a": 10.392}, "sites": [["Nd", "16c", 0, 0, 0], ["Pd", "16d", 0.5, 0.5, 0.5], ["O", "8a", 0.125, 0.125, 0.125], ["O", "48f", 0.4174, 0.125, 0.125]], "relaxed_in": "r²SCAN", "starting_structure": "a calculated one from the Alexandria database"}, "ground_state": {"method": "r²SCAN", "program": "our DFT code", "energy_above_hull_meV_per_atom": 0, "band_gap_eV": 0.93, "magnetic_order_without_4f_moments": "none"}, "run_times": {"this_property": ["Our DFT code, HSE06 single point with band energies (22 atoms, 4×4×4 k-mesh, bands at 1 k-point): 71 s on 16 vCPUs (Intel Xeon)."]}}